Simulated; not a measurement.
{"formula": "BaCaZnP2", "space_group": "Cmc2_1", "property": "second-order optical susceptibility", "method": {"name": "r²SCAN perturbation theory to third order, for the electrons at low frequency with the ions held, on the structure from r²SCAN+rVV10", "program": "Our DFT code, with our own scripts for the figures over directions", "known_error": "In our tests on CdTe, ZnGeP₂, GaAs and ZnO, whose gaps in r²SCAN are under 1.5 eV, the largest entries were 1.2, 1.2, 1.35 and 3.2 times those measured with infrared light (ZnO's by Zu et al., arXiv:2304.14532), and a smaller entry was far rougher."}, "notes": ["The response has local fields but no excitons, and keeps r²SCAN's own gap, which is about 0.9 eV on its k-mesh, though a mesh can miss the band edges.", "d is half of χ⁽²⁾, in Voigt's notation with x, y and z along a, b and c. Symmetry, and Kleinman's at low frequency, gives the entries that aren't listed, and all change sign in the inverted crystal.", "A powder's d is Kurtz and Perry's root mean square over orientations, which ignores phase matching. The largest d is a size, without its sign."], "caution": "The crystal's structure or ground state is in some doubt; see the notes after the results.", "structure": {"cell": {"a": 4.205, "b": 16.826, "c": 6.932}, "sites": [["Ba", "4a", 0, 0.2021, 0], ["Ca", "4a", 0, 0.0251, 0.2988], ["Zn", "4a", 0, 0.4114, 0.1404], ["P", "4a", 0, 0.1563, 0.5543], ["P", "4a", 0, 0.446, 0.5078]], "relaxed_in": "r²SCAN+rVV10", "starting_structure": "a calculated one from the Open Quantum Materials Database"}, "values": {"powder_d_pm_per_V": 12.8, "largest_d_with_pump_and_harmonic_polarised_alike_pm_per_V": 27.2, "light_polarised_for_that_d": "along c", "d_pm_per_V": {"d33": -27.2, "d32": -5.8, "d31": 0.74}, "refractive_indices_for_light_polarised": {"along a": 2.987, "along b": 2.98, "along c": 2.955}, "miller_ratio_pm_per_V": 0.027}, "ground_state": {"method": "r²SCAN+rVV10", "program": "our DFT code", "energy_above_hull_meV_per_atom": 0, "magnetic_order": "none"}, "repeats": [{"of": "the static χ⁽²⁾", "report": ["Static χ⁽²⁾: not repeated. The semilocal gap is under 1.8 eV, which is too narrow for the k-points that we allow in ABINIT."]}], "notes_on_the_results": {"notes": ["Miller's ratio is the powder's d over the cube of the mean linear susceptibility. The run bounds its own numerical error at 0.08 pm/V in an entry of d.", "The remaining notes are on the crystal's structure and ground state.", "At its size, the gap in r²SCAN+rVV10 is typically 20 to 40% too narrow, by our tests, and can be under half the real one."]}, "run_times": {"this_property": ["Our DFT code, r²SCAN DFPT Raman tensors and χ⁽²⁾ with their ground state (10 atoms, 48 k-points, 384-point k-mesh for the density and further k-points of its own for the field's response): 9.1 min on 16 vCPUs (Intel Xeon)."]}}